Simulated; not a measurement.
{"film": "amorphous In–Ti oxide (In:Ti = 5:1)", "defect": "an oxygen vacancy", "series": "Oxygen vacancies in amorphous In–Ti oxide (In:Ti = 5:1), from site to site", "method": "Plane-wave PAW DFT in our DFT code, at the one k-point (¼, ¼, ¼) and at the film's own fixed lattice. r²SCAN found the structures, with the middle of a smooth cutoff at 330 eV in the searches and then at 540 eV. HSE06, DD-PBE0 and HISS are single points at those structures, at 510 eV. DD-PBE0 has 1/ε∞ = 0.24 of exact exchange, by the film's calculated ε∞, and HISS is a double range-separated hybrid. An even number of electrons was relaxed without spin, and then tested for a lower magnetic state in r²SCAN, but in the hybrids' single points only at saddles with a narrow gap, and where Ti has about a fifth or more of r²SCAN's highest filled level. \"HSE06, relaxed\" is no single point, but has each structure converged again in HSE06. At each charge DFT relaxed starting structures about the site, and for a full shell that stayed there a learned potential proposed more. The lowest form at the site was taken, which needn't be the lowest in the cell. Where hops were searched, it then settled, step by step, into any lower minimum that it reaches with its electrons kept, either over less than 0.2 eV or, if that minimum is no hop away, by a way no higher than its lowest hop. Values are for the settled form unless they say otherwise. No search was made for single electrons on one or two Ti ions, which r²SCAN may not hold. A vacancy lies at that O site of the perfect film which is left over when all O are matched to those by the least movement, so it can move while trapped electrons stay on some of the same metals. An ionised one often settles at another site, and its main level then includes that move. Annealing, which wasn't done, would let an ionised one find lower sites and the glass close up further about it, and so raise its levels. Where no other start held two electrons, some moved metals or an O by 1 to 3 Å to make room for them, and how fast such a form arises is unknown. A formation energy has the Fermi level at the conduction edge, counts O from ½O₂ and H from ½H₂ at rest, and has Kumagai and Oba's correction for a charge's images. A level (q/q′) is the Fermi level at which those charges tie. Levels are counted from the same method's conduction edge in the perfect cell, with its atoms at rest, so a negative one is in the gap and a positive one in the band. That edge is at Γ, from a 2×2×2 mesh. Electrons that spread over more than a quarter of the atoms are the band's, and give no value. Atoms' shares and charges, lengths and harmonic wavenumbers are r²SCAN's. A free energy adds the ideal gas and three modes for each atom that comes or goes, and no other change in the film's vibrations or edges. To see whether the glass itself had relaxed, each full shell's form was undone, with any missing O put back in the best of up to 25 holes. A form one hop away wasn't, and may include such a gain. It's the end of one of the lowest few hops, and others may end lower. A metal counts as bonded to O and to H within 2.65 and 2.45 Å for In and 2.55 and 2.3 Å for Ti. A bond to O is broken or made if it passes that by 0.15 Å on both sides. Coordinates are in Å from the O, the vacant site, the H or the middle of two H.", "film's_making": "The film is modelled by 6 cubic and periodic cells of 155 atoms, with no surface and no hydrogen of their own. They're fully oxidised (In at +3, Ti at +4), so no cation dopes them, and they have no carriers. A learned potential cooled each from a melt, at 30 K/ps from 1,900 to 700 K, at no pressure. Its cations began mixed at random, and cells so small can't show whether they would separate. 1 more of this film's cells was dropped for beginning to crystallise. r²SCAN relaxed the cells to zero pressure, though a cube keeps a shear stress, mostly of 1 to 2 GPa, and aged them: it put a vacancy (neutral, and +2) or a proton at each O, or a hydride beside each metal atom, relaxed, undid that and relaxed again, and kept forms that were over 0.04 eV lower with no O–O or metal–metal bond. A wider search can still find lower ones. A sputtered or ALD film isn't made so, and its structure may differ.", "known_errors": "A random sample of defects was repeated, across some tens of amorphous oxides of In or Sn with various other cations. At the same structures, 34 r²SCAN levels differed in VASP by 0.03 eV, and 70 formation energies by 0.05 (root mean squares; 2 and 4% of the gap). From each method's conduction edge, 136 levels lay on average 0.53 eV higher in r²SCAN than in the RPA with G₀W₀'s edge, and 0.38 higher in HSE06 (20 and 14% of G₀W₀'s gap). DD-PBE0's and HISS's differed from the RPA's by 2 and 4% of it (root mean squares), though their gaps are 19 and 23% wider. None of those was a one-electron level, or that of a hydroxyl's own search. The following tests are of the same methods in amorphous In–Ga–Zn oxides, and not in this film. At 34 sites r²SCAN's search was repeated with twice the effort and another seed. Of their 60 forms, 49 kept their energy within 0.05 eV. Seven came out lower, by up to 0.4 eV (about 30% of r²SCAN's gap), and four higher, by up to 0.75. Forms in five compositions were relaxed again in cells eight times as large, in r²SCAN at the lower cutoff and with no new search. Some bare vacancies then gave their electrons to the band, and fell by 0.4 to 1.5 eV (30% of r²SCAN's gap or more), so the small cell can hold forms that a film wouldn't. They were all three neutral ones whose filled level lay within 0.3 eV of the conduction edge, three of 13 from there to 0.7, and seven of nine at +1 within 0.6, but none of 13 deeper forms. With electrons kept at the defect, 39 levels moved by 0.05 eV (root mean square; 4% of that gap), and 81 formation energies by 0.06, but 20 others, in which more than five atoms move over 0.5 Å, by 0.18 (15%). Where the ionised vacancy barely stays at its site, how far it settles depends on the search. ", "lab_check": "Nothing that this method gives for defects in this film has been checked against measurements. Against six measured amorphous oxides with Sn or Mg, HSE06's gaps were on average 31% too narrow, and HISS's and DD-PBE0's 12 and 15% off (root mean squares). What follows is of the same method in oxides of In, Ga and Zn alone. We found no measured thermodynamic level or formation energy of this defect in an amorphous film, so those and their trends with composition are unchecked. In crystalline ZnO, each method makes the vacancy deep, with no stable +1 charge, as is observed. Its filled level's depth there was 32% (1.0 eV) less than its absorption peak's energy in HSE06, which misses our bar of 0.8 eV, and 9 to 11% less in DD-PBE0 and HISS. With no bar set, 53 neutral vacancies' filled levels in amorphous InGaZnO₄ were compared with the mean optical depths of states in two sorts of transistor, which were put down to vacancies only by comparison with DFT. On average HSE06's were 17 and 31% too shallow, DD-PBE0's 36 and 13% too deep, and HISS's within 15%. HSE06's gap of amorphous InGaZnO₄ is 21% under measured ones, and DD-PBE0's and HISS's are 8 to 9% over.", "cell": {"atoms": "In50 Ti10 O95", "side_Å": 12.61, "film's_density_g/cm³": 6.37}, "site": "cell 5, site 85 (In3Ti), an O that was chosen at random, apart from its cell's others", "that_O_in_the_perfect_film": {"its_metals_(and_how_many_O_each_has)": "Ti at 1.97 Å (6 O), In at 2.18 Å (5 O), In at 2.22 Å (6 O), In at 2.31 Å (6 O)", "Bader_charge_e": -1.28, "electron's_potential_energy_over_the_mean_at_O_eV": -0.16, "atoms_within_3.5_Å_xyz": "O 0.00 0.00 0.00; Ti 0.24 1.14 -1.59; In -1.27 1.20 1.30; In 1.84 -0.11 1.23; In -0.60 -2.23 -0.07; O 2.02 0.67 -1.63; O 0.19 0.20 2.67; O -2.00 1.69 -0.83; O -0.87 -0.06 -2.62; O 1.03 -2.32 1.33; O 0.25 2.80 -0.79; O 0.82 -2.53 -1.60; O -2.68 -1.48 -0.66; O 2.45 1.87 1.22"}, "cell's_gap_eV": {"r²SCAN": 1.74, "HSE06": 2.69, "DD-PBE0": 3.3, "HISS": 3.6, "HSE06, relaxed": 2.76}, "calculated_static_permittivity_in_the_correction": 18.1, "charges": [{"charge": "+2", "starting_structures": "29, of which 2 went to another place or bonding", "has_settled_at_another_O_site": {"its_metals_(and_how_many_O_each_has)": "In at 2.10 Å (6 O), In at 2.13 Å (6 O), In at 2.22 Å (5 O), In at 2.28 Å (6 O)", "Bader_charge_e": -1.29, "electron's_potential_energy_over_the_mean_at_O_eV": 0.11}, "from_the_chosen_site_Å": 4.31, "film's_change": {"furthest_move": "O by 2.42 Å", "move_over_0.5_Å": "4 O and 1 In", "bonds_broken": "8 In–O", "bonds_made": "6 In–O and 2 Ti–O"}, "atoms_within_3.5_Å_xyz": "O -0.91 -1.30 -1.01; O 0.23 1.56 1.45; In 1.03 -0.33 1.88; In 0.70 1.66 -1.36; O 1.69 -0.13 -1.72; In 1.04 -1.96 -1.12; In -2.35 -0.99 0.46; O -0.95 -1.27 2.05; O 1.49 -2.19 0.92; O -1.30 1.69 -2.03; O -2.66 1.04 1.09; O 2.56 2.08 -0.15; Ti -1.53 2.12 2.11", "formation_energy_eV": {"r²SCAN": 3.0, "HSE06": 2.99, "DD-PBE0": 3.57, "HISS": 3.89, "HSE06, relaxed": 3.05}, "of_which_the_images'_correction_in_r²SCAN_eV": 0.3, "a_lower_form_one_hop_away": {"hop": "the vacancy moves", "barrier_in_r²SCAN_eV": 0.47, "formation_energy_eV": {"r²SCAN": 2.28, "HSE06": 2.59, "DD-PBE0": 3.15, "HISS": 3.79, "HSE06, relaxed": 2.66}}, "formation_energy_at_the_chosen_site,_before_it_settles_eV": {"r²SCAN": 3.14, "HSE06": 3.31, "DD-PBE0": 3.88, "HISS": 4.46, "HSE06, relaxed": 3.35}, "to_add_for_a_free_energy_eV": {"for its O, against 0.2 bar of O₂": {"100 °C": -0.39}}}, {"charge": "+1", "starting_structures": "3, of which 3 gave electrons to the conduction band", "no_form": "r²SCAN found none here, and the hybrids weren't tried."}, {"charge": "0", "starting_structures": "35, of which 21 gave electrons to the conduction band", "no_form": "Its form gave its electrons to the conduction band at the full cutoff."}], "level_(+2/0)_from_the_conduction_edge_eV": "None is given: in r²SCAN the lowest form that held further electrons lost them when relaxed further, so there it's probably a shallow donor.", "notes": ["At charge +2, the film doesn't go back once the defect is undone, but in r²SCAN stays 0.07 eV over where it began."], "note_on_the_runs": "A run of rough relaxations has up to four, with the time of all and the steps of the longest.", "run_times": ["rough r²SCAN relaxations of a search, in our DFT code, 36 runs (154 to 155 atoms): 64 to 2,388 s each on 4 vCPUs (AMD EPYC, Intel Xeon).", "relaxations with a learned potential, and not DFT, 2 runs (154 atoms): 6 to 7 s each on one shared H100.", "r²SCAN relaxation and single point, in our DFT code, 5 runs (154 to 155 atoms): 205 to 471 s each on 8 vCPUs (AMD EPYC, Intel Xeon).", "single points in HSE06, DD-PBE0, HISS, with the search for lower states, in our DFT code, 3 runs (154 atoms): 43 to 55 s each on one H100.", "HSE06 relaxation and single point, in our DFT code, 3 runs (154 atoms): 21 to 25 s each on one H100.", "the molecule O₂ in each method, in our DFT code (2 atoms): 331 s on 8 vCPUs (AMD EPYC 9755).", "r²SCAN force constants by finite differences, in our DFT code (155 atoms): 702 s on 8 vCPUs (Intel Xeon).", "single points in HSE06, DD-PBE0, HISS, with the search for lower states, in our DFT code (155 atoms): 1,399 s on 16 vCPUs (Intel Xeon).", "HSE06 relaxation and single point, in our DFT code (155 atoms): 822 s on 16 vCPUs (Intel Xeon).", "single points in r²SCAN, HSE06, DD-PBE0, HISS, with the search for lower states, in our DFT code (155 atoms): 158 s on one H100.", "single points in HSE06, with the search for lower states, in our DFT code (155 atoms): 47 s on one H100."]}